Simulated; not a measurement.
{"series": "SiH4* → SiH3* + H* on CsCl-type RuSi(110)", "what_changes": "the layer that covers the face", "about": "These values are gathered from the members' own records, and the series may have further members that aren't given here. A pair of members is compared in the methods that have both. The methods disagree on it if two put it in opposite orders, each by more than any stated margin, and it's otherwise too close to tell if one is within that margin. Signs are counted likewise. A percentage is null where the mean size is within the margin. Agreement between methods doesn't show that they're right.", "quantities": [{"quantity": "the top above the free molecule, in eV", "methods_and_checks": ["Plane-wave PAW DFT. rev-vdW-DF2 made the structures and vibrations, from starts that learned potentials proposed, and r²SCAN+rVV10, optB88-vdW and RPBE are single points on those structures. optB88-vdW is close kin to rev-vdW-DF2, so their agreement shows little. RPBE has no dispersion, so it binds large fragments too weakly, to the slab and to each other. A star marks what is adsorbed. Energies are electronic, with no zero-point energy unless they say so. PET-MAD ran with D3 dispersion. A covered cell keeps its whole layer, and no barrier to getting through that is counted. Against 15 barriers of small molecules on Ru, Rh, Ir and NiAl, derived from measurements (three are those of functionals that match molecular beams, one of them RPBE), the mean absolute error was 0.41 eV (46% of the mean size) in rev-vdW-DF2, 0.50 (55%) in r²SCAN+rVV10, 0.35 (39%) in optB88-vdW and 0.16 (18%) in RPBE. On average rev-vdW-DF2 put the 7 from the gas 0.56 eV (77%) too low, the 5 splittings on the surface 0.29 eV (31%) too low and the 3 recombinations 0.28 eV (22%) too high. In rev-vdW-DF2, 29 differences between them of over 0.2 eV (0.87 on average) were 58% off, and 86% had the right sign. So rev-vdW-DF2 missed our pass mark (0.2 eV and 25%, with differences under 50% off and 85% right in sign). RPBE met it. Trends between faces are barely tested. No measured case had a halogen, a precursor or a large ligand, or was on Mo or a silicide. That check is of clean faces. Among spectators only two values were checked, water's binding among O on Ru and CO's barrier to burning among O on Rh (with 0.44 of a layer, against the measured 0.5), and the mean absolute error was 0.18 eV (20% of the mean size) in rev-vdW-DF2, 0.33 (37%) in r²SCAN+rVV10, 0.18 (21%) in optB88-vdW and 0.27 (30%) in RPBE. These are too few for a pass."], "members": [{"member": "none", "rev-vdW-DF2": -1.21, "r²SCAN+rVV10": -1.34, "optB88-vdW": -1.01, "RPBE": -0.53}, {"member": "tmm*, 2 in the cell, or 2.1 a nm² (tmm is trimethylenemethane, C4H6)", "note": "Its own record lists doubts.", "rev-vdW-DF2": -1.3, "r²SCAN+rVV10": -1.39, "optB88-vdW": -1.18, "RPBE": -0.56}, {"member": "PF3*, 3 in the cell, or 3.1 a nm²", "note": "Its own record lists doubts.", "rev-vdW-DF2": -0.97, "r²SCAN+rVV10": -1.09, "optB88-vdW": -0.81, "RPBE": -0.12}, {"member": "CO*, 6 in the cell, or 6.2 a nm²", "note": "Its own record lists doubts.", "r²SCAN+rVV10": -0.48, "optB88-vdW": -0.13, "RPBE": 0.67}, {"member": "Cl*, 8 in the cell, or 8.2 a nm²", "note": "Its own record lists doubts. ", "r²SCAN+rVV10": -0.23, "optB88-vdW": -0.39, "RPBE": 0.73}, {"member": "O*, 13 in the cell, or 13.4 a nm²", "note": "The Si–H distance is already 2.00 Å in the minimum before this saddle, which is past what counts as a bond. Its own record lists doubts. ", "r²SCAN+rVV10": 0.01, "optB88-vdW": 0.36, "RPBE": 1.12}, {"member": "Si*, 14 in the cell, or 14.4 a nm²", "note": "Its own record lists doubts.", "rev-vdW-DF2": 0.65, "r²SCAN+rVV10": 0.72, "optB88-vdW": 0.65, "RPBE": 1.11}, {"member": "Ru*, 16 in the cell, or 16.5 a nm²", "note": "On the lowest proposed path DFT found no saddle, and its start relaxed straight to the products. Its own record lists doubts.", "r²SCAN+rVV10": -3.33, "optB88-vdW": -2.46, "RPBE": -1.98}]}]}